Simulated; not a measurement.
{"formula": "ScPdPtIn", "space_group": "F-43m", "property": "orbital make-up of the electronic states", "method": {"name": "r²SCAN, with Löwdin's projections of the states", "program": "our DFT code", "known_error": "In our tests on 61 crystals, our DFT code and VASP agreed within 0.05 eV on a centre and 1 point on a share nine times in ten, but another choice of orbitals often changes a share by 10 to 60% of itself, and typically moves a centre by 0.1 eV, or by 0.3 for an early metal's d and 0.7 for a metal's p."}, "notes": ["Our DFT code projects the states on free atoms' orbitals, made orthogonal by Löwdin's method, and our own script averages over energy, so counts and shares are approximate.", "A shell's centre is the mean energy of the middle 80% of its filled states, over all its element's atoms, and its marks are the means around their 10% and 90% points. Its count includes its share of the bonds, so a formally empty shell has one too.", "Energies are from the Fermi level, and states are counted down to −12 eV, or −17 for Sc 3d, In 5s and In 5p. A shell may have gaps between its marks, so its centre is a mean and needn't be a level. Weight in a distant band can pull a mark far out, and the centre too.", "Densities of states are of both spins, and are converged to about 5%, except beside narrow peaks and in dips. Those at the Fermi level are averaged over about 0.1 eV, so beside a steep edge they take in its tail.", "The rest of the states lies in shells that aren't named, such as most elements' outer s, or in no orbital, as between the atoms. Most metals' empty p shells aren't projected on, so their neighbours' counts and shares take in part of that weight.", "The d shell of Sc is wide enough to take in part of the neighbours' states, so its weight in the filled states and at the Fermi level can be too high.", "These states are calculated without spin–orbit coupling, which would split In 5p and Pt 5d."], "values": {"filled_shells": {"Sc 3d": {"electrons_per_atom": 1.7, "centre_eV": -2.8, "lower_mark_eV": -5.6, "upper_mark_eV": -0.3}, "Pd 4d": {"electrons_per_atom": 9.3, "centre_eV": -3.31, "lower_mark_eV": -4.7, "upper_mark_eV": -2.0}, "Pt 5d": {"electrons_per_atom": 9.0, "centre_eV": -3.54, "lower_mark_eV": -4.8, "upper_mark_eV": -2.1}, "In 5s": {"electrons_per_atom": 1.2, "centre_eV": -6.49, "lower_mark_eV": -8.3, "upper_mark_eV": -1.7}, "In 5p": {"electrons_per_atom": 2.4, "centre_eV": -3.41, "lower_mark_eV": -5.9, "upper_mark_eV": -0.5}}, "states_at_the_fermi_level_per_eV_per_atom": 0.45, "mean_states_per_eV_per_atom_in_ranges_from_the_fermi_level": {"−1.5 to 0 eV": 0.42, "−0.3 to 0 eV": 0.47, "0 to 0.3 eV": 0.45, "0 to 1.5 eV": 0.43}, "shares_at_the_fermi_level_percent": {"Sc 3d": 31, "In 5p": 26, "Pt 5d": 14, "Pd 4d": 14, "In 5s": 3, "the rest": 12}, "states_at_the_fermi_level_per_eV_per_atom_of_its_element": {"Sc 3d": 0.56, "Pd 4d": 0.24, "Pt 5d": 0.26, "In 5s": 0.061, "In 5p": 0.46}}, "structure": {"cell": {"a": 6.535}, "sites": [["Sc", "4a", 0, 0, 0], ["Pd", "4c", 0.25, 0.25, 0.25], ["Pt", "4d", 0.75, 0.75, 0.75], ["In", "4b", 0.5, 0.5, 0.5]], "relaxed_in": "r²SCAN", "starting_structure": "a calculated one from the Open Quantum Materials Database"}, "ground_state": {"method": "r²SCAN", "program": "our DFT code", "energy_above_hull_meV_per_atom": 0, "magnetic_order": "none"}, "notes_on_the_results": {"notes": ["Within 1.5 eV of the Fermi level the density of states, per eV and atom and averaged over about 0.1 eV, is highest (0.56) at −0.85 eV. It stays above half of that from −1.13 to +1.33 eV. Within 1.5 eV of the Fermi level it is lowest (0.20) at −1.30 eV."]}, "run_times": {"this_property": ["Our DFT code, r²SCAN single point with density of states (4 atoms, 10×10×10 k-mesh, 17×17×17 k-mesh for the density of states): 19 s on 4 vCPUs (AMD EPYC)."]}}